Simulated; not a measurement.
{"formula": "Cs3MgCd2Cl9", "space_group": "P-3m1", "property": "effective masses", "method": {"name": "r²SCAN+rVV10 without spin–orbit coupling or phonons, as the bare bands' conductivity masses, averaged over each edge's carriers at 300 K", "program": "The DFT code and BoltzTraP2 26.3.1", "known_error": "In our tests against HSE06 with spin–orbit coupling, r²SCAN's mean masses were 8% off for the electrons of 12 semiconductors and 13% off for the holes of nine, which were mostly too light."}, "notes": ["A carrier's mass is the harmonic mean over directions.", "The distance to the next band is the least at one k-point, among the states within 0.1 eV of the edge.", "Spin–orbit coupling splits a degenerate valence top, and can make the holes' density-of-states mass lighter.", "The remaining notes are on the crystal's structure and ground state.", "The gap of a halide in r²SCAN+rVV10 is typically 25 to 35% too narrow, by our tests."], "caution": "Some of these results are doubtful; see the notes after them.", "values": {"electron_mass_mₑ": 0.33, "electron_masses_by_direction_mₑ": {"in the ab plane": 0.32, "along c": 0.35}, "electron_density_of_states_mass_mₑ": 0.32, "effective_density_of_conduction_states_at_300_K_per_cm3": 4.6e+18, "conduction_bottom_at": "Γ", "distance_to_the_next_conduction_band_eV": 2.58, "hole_mass_mₑ": 2.9, "hole_masses_by_direction_mₑ": {"in the ab plane": 2.6, "along c": 3.4}, "hole_density_of_states_mass_mₑ": 10, "effective_density_of_valence_states_at_300_K_per_cm3": 8.1e+20, "valence_top_at": "A", "distance_to_the_next_valence_band_eV": 0.0}, "structure": {"cell": {"a": 7.292, "c": 8.935}, "sites": [["Cs", "1a", 0, 0, 0], ["Cs", "2d", "1/3", "2/3", 0.3319], ["Mg", "1b", 0, 0, 0.5], ["Cd", "2d", "1/3", "2/3", 0.8269], ["Cl", "3e", 0.5, 0, 0], ["Cl", "6i", 0.1625, 0.8375, 0.6614]], "relaxed_in": "r²SCAN+rVV10", "starting_structure": "a calculated one from the Alexandria database"}, "ground_state": {"method": "r²SCAN+rVV10", "program": "dft", "energy_above_hull_meV_per_atom": 4, "magnetic_order": "none"}, "notes_on_the_results": {"notes": ["Three bands meet at the valence top, to within 5 meV.", "HSE06 puts the valence top at K, so the holes' masses may differ from these."]}, "run_times": {"this_property": ["r²SCAN+rVV10 single point with band energies, 6 runs (15 atoms, 36 k-points): from 8 s (bands at 24 k-points) to 47 s (bands at 255 k-points) on 16 vCPUs, summing to 2.4 min.", "BoltzTraP2, band interpolation and Boltzmann transport (15 atoms, 11 bands, 436 irreducible k-points): 11 s on 4 vCPUs (AMD EPYC).", "Together these used 39 vCPU-minutes."]}}